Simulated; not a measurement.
{"film": "amorphous Ga₂O₃", "defect": "one H in an oxygen vacancy", "method": "Plane-wave PAW DFT in VASP 6.6.1, with the potentials In_d, Ga_d_GW, Zn, O and H, at 450 eV, in a periodic amorphous cell of about 72 metal atoms, made self-consistent at the one k-point (¼, ¼, ¼). Each run begins with a rough one in PBEsol, which in a charged cell gives a BRMIX warning, as it starts from neutral atoms. Every run is a single point at a structure that r²SCAN relaxed in our DFT code, in a cell that a learned potential had quenched. A defect's structure is a minimum from a search about one site. It needn't be the lowest there, nor its charge the stable one. The cell has one defect for about 100 O, and a uniform background cancels any charge. Its O are matched to the perfect film's by the least movement, which also names any vacant site, and a distance from the defect is from the nearest of that site and its H. r²SCAN and LAK are meta-GGAs, and HSE06 is a screened hybrid. A quadrupole coupling, as NMR sees it, is C_Q = eQV_zz/h, where V_zz is the largest principal value in size of the electric field gradient at the nucleus, with the atoms at rest and no spin. η is that tensor's asymmetry, from 0 to 1, and near 1 the sign of C_Q means little. Q is 2.85783 for ²H, −25.58 for ¹⁷O, 772 for ¹¹⁵In, 107 for ⁷¹Ga and 122 for ⁶⁷Zn, in mb (Pyykkö, Mol. Phys. 116, 1328, 2018), the last good to 8%. The cores are frozen, so their polarisation is left out. The atoms described are any H, any hydroxyl's O, the nearest metal to any H on metal and, where electrons are trapped, the nearby metal or pair of metals whose spheres gain most s electrons in r²SCAN. Beside an H, those must also match the metals that hold the electrons in our DFT code. If that leaves no O or no metal, the most changed one is added, which is that within 4 Å whose 1s level the defect moves most, up or down. In, Ga and Zn count as bonded to O within 2.65, 2.35 and 2.5 Å, and to H within 2.45, 2.2 and 2.25, and H to O within 1.3.", "film's_making": "The film is modelled by 8 cubic, periodic and stoichiometric cells of 180 atoms, with no surface and no hydrogen of their own. A learned potential cooled each from a melt, at 10 K/ps from 1,900 to 700 K, at no pressure. r²SCAN relaxed the cells to zero pressure, though a cube keeps a shear stress of about 1 GPa, and aged them: it put a vacancy (neutral, and +2) or a proton at each O, or a hydride beside each metal atom, relaxed, undid that and relaxed again, and kept any form that was over 0.04 eV lower with no O–O or metal–metal bond. A wider search can still find lower ones. A sputtered or ALD film isn't made so, and its structure may differ.", "known_errors": "Against PySCF's r²SCAN with all electrons in 11 small molecules, the gradients at In, Ga and Zn were on average 10 to 12% too small with the usual potentials, and 2 to 4% with semicore ones, which free the next s and p shells. With either they were about 4% too small at O, and 3% too large at H. In four cells of amorphous InGaZnO₄, semicore potentials raised In's by 10%, Ga's by 9% and Zn's by 4%. No value here is corrected for that. In five defects' cells with the usual potentials, a cutoff of 600 eV or four k-points moved an element's in r²SCAN by under 1% on average. No larger cell was tried, and no second code has repeated a film.", "lab_check": "Against seven measured couplings of Zn, Ga and O in crystalline oxides and hydroxides, r²SCAN's median miss was 20%, which misses our bar of 15%, LAK's 20% and HSE06's 18%. r²SCAN's were 20 to 26% too small at three Ga, 43% at the one Zn, and up to 17% too large at three O. With semicore potentials, which we tried afterwards, its median miss was 18%. We found none at In or H, or in a film.", "series": "Quadrupole couplings: single H atoms in oxygen vacancies in amorphous Ga₂O₃", "cell": {"name": "cell 3, site 104", "atoms_with_no_defect": "Ga72 O108", "side_Å": 12.74, "film's_density_g/cm³": 5.26}, "charge": "+1", "hydrogen_is": "H on metal", "metals_about_the_vacant_site_in_the_perfect_film": "Ga3", "atoms_within_4_Å_of_the_defect_or_described_below,_by_their_numbers_in_this_cell,_xyz_in_Å": "the vacant site: 0.16 0.02 0.09; H 179: 0.00 0.00 0.00; Ga 22: -0.27 -1.10 -1.15; Ga 7: 1.83 -0.68 0.97; Ga 6: -0.88 1.44 1.14; O 171: 0.76 0.12 2.32; O 85: 1.53 -1.86 -0.45; O 80: 0.74 2.42 0.59; O 175: -1.79 -0.15 1.87; O 90: -1.86 -0.30 -1.90; O 118: -2.03 1.85 -0.26; O 158: 0.25 1.46 -2.51; Ga 24: -0.58 -1.33 2.58; O 87: 0.70 -1.06 -2.81; O 116: 3.24 0.33 0.42; Ga 39: 0.67 2.77 -1.29; O 166: -1.13 -2.75 -1.09; Ga 17: -3.24 0.39 -0.74; O 73: -0.28 -2.92 1.67; O 176: 2.52 -2.10 1.94; Ga 27: -1.40 0.88 -3.31; Ga 61: 3.55 1.11 -1.24; O 130: -3.48 -1.55 -0.37; Ga 16: 2.20 -2.19 -2.35; O 104: 3.09 -0.18 -2.49; O 178: -1.84 2.69 2.19; O 120: 2.56 2.66 -1.67", "nuclei": [{"nucleus": "²H of atom 179", "is": "an H on metal", "neighbours_(and_how_many_O_each_metal_has)": "Ga at 1.62 Å (4 O), Ga at 2.04 Å (4 O), Ga at 2.18 Å (4 O); nearest O at 2.44 and 2.45 Å", "C_Q_MHz": {"r²SCAN": 0.068, "LAK": 0.071, "HSE06": 0.07}, "η": {"r²SCAN": 0.34, "LAK": 0.34, "HSE06": 0.35}}, {"nucleus": "¹⁷O of atom 171", "is": "the most changed O within 4 Å", "neighbours_(and_how_many_O_each_metal_has)": "Ga at 1.90 Å (4 O), Ga at 1.93 Å (4 O), Ga at 1.99 Å (4 O)", "from_the_defect_Å": 2.31, "in_the_perfect_film": "Ga at 1.85 Å (4 O), Ga at 1.94 Å (4 O), Ga at 1.99 Å (5 O)", "moved_from_there_Å": 0.19, "in_the_perfect_film_in_r²SCAN": {"C_Q_MHz": -4.86, "η": 0.99}, "C_Q_MHz": {"r²SCAN": 4.26, "LAK": 4.08, "HSE06": 4.37}, "η": {"r²SCAN": 0.98, "LAK": 0.98, "HSE06": 0.98}}, {"nucleus": "⁷¹Ga of atom 22", "is": "the nearest metal to an H on metal", "neighbours": "O at 1.86, 1.92, 1.93 and 2.07 Å; H at 1.62 Å; nearest metal Ga at 2.95 Å", "from_the_defect_Å": 1.62, "in_the_perfect_film": "O at 1.81, 1.86, 1.92, 1.94 and 2.10 Å; nearest metal Ga at 2.92 Å", "moved_from_there_Å": 0.08, "in_the_perfect_film_in_r²SCAN": {"C_Q_MHz": -17.1, "η": 0.13}, "C_Q_MHz": {"r²SCAN": -13.4, "LAK": -13.5, "HSE06": -13.6}, "η": {"r²SCAN": 0.45, "LAK": 0.43, "HSE06": 0.45}}], "other_atoms_within_4_Å": {"columns": "the atom (and its neighbours), its distance from the defect in Å, C_Q in MHz in the perfect film in r²SCAN, the same here in r²SCAN, LAK and HSE06, and η here in r²SCAN", "rows": ["Ga 7 (4 O and 1 H, was 5 O) 2.01 -17.0 14.0 14.3 14.4 0.13", "Ga 6 (4 O and 1 H, was 5 O) 2.04 -12.5 5.6 5.9 5.7 0.41", "O 85 (Ga4) 2.39 3.40 3.96 3.74 4.09 0.41", "O 80 (Ga3) 2.51 7.04 6.79 6.47 6.98 0.23", "O 175 (Ga3) 2.60 5.91 5.92 5.57 6.13 0.27", "O 90 (Ga4) 2.67 3.86 3.67 3.51 3.77 0.17", "O 118 (Ga3) 2.76 3.07 3.52 3.35 3.61 0.58", "O 158 (Ga3) 2.91 5.96 5.50 5.19 5.67 0.65", "Ga 24 (4 O) 2.93 20.8 26.5 26.8 27.4 0.67", "O 87 (Ga4) 3.08 2.23 2.38 2.33 2.38 0.90", "O 116 (Ga3) 3.11 5.80 5.92 5.56 6.13 0.39", "Ga 39 (4 O) 3.12 24.8 22.0 21.9 22.6 0.49", "O 166 (Ga3) 3.17 5.21 5.18 4.90 5.36 0.38", "Ga 17 (5 O) 3.35 20.9 21.1 21.2 21.5 0.45", "O 73 (Ga3) 3.36 5.79 5.69 5.37 5.87 0.87", "O 176 (Ga3) 3.67 -3.49 -2.75 -2.59 -2.88 0.98", "Ga 27 (5 O) 3.70 -15.7 -16.5 -16.5 -16.9 0.99", "Ga 61 (4 O) 3.80 2.2 -2.8 -2.8 -2.9 0.93", "O 130 (Ga3) 3.83 4.75 4.71 4.41 4.85 0.43", "Ga 16 (6 O, was 5 O) 3.87 29.8 26.6 26.9 27.4 0.60", "O 104 (Ga4, was Ga3) 3.91 -3.33 -3.23 -3.05 -3.34 0.56", "O 178 (Ga3) 3.92 6.33 6.12 5.77 6.29 0.19", "O 120 (Ga3) 3.98 7.34 7.42 7.16 7.50 0.39"]}, "run_times": ["r²SCAN ground state, with core levels and field gradients, in VASP, 2 runs (180 atoms): 475 to 595 s each on 16 vCPUs (Intel Xeon).", "LAK ground state, with core levels and field gradients, in VASP (180 atoms): 722 s on 16 vCPUs (Intel Xeon).", "HSE06 ground state, with core levels and field gradients, in VASP (180 atoms): 2,648 s on 16 vCPUs (Intel Xeon)."]}